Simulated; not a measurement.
{"formula": "La3YCu2O8", "space_group": "P4mm", "property": "relaxed structure and formation energy", "method": {"name": "r²SCAN+U (U = 3 eV on Cu)", "program": "dft", "known_error": "On oxides, oxysalts and halides of mono- and divalent Cu in our tests, each left out of the fit of its elements' energies, it missed measured formation enthalpies by 0.02 eV per atom on average. Its competing phases and elements may have used one too. Put on one zero, their energies agreed within 0.13 meV per atom in nine of ten, but about one magnetic run in fifty ended in another state."}, "notes": ["A learned potential took the relaxation's first steps, and DFT finished it. No distortion of lower symmetry was looked for, except any that an order of spins or orbitals brings, so the crystal may be unstable against one.", "The hull is built from a list of measured and predicted phases of these elements, in the same method. Most of those were relaxed by a learned potential and then loosely by DFT, which in a few left the potential's cell as it was.", "The energies of the metals with a U, and of O₂, F₂ and Cl₂, each have a shift that is fitted to measured formation enthalpies.", "A label such as La1 counts that element's sites, in the structure's order.", "Our list of phases has no other structure of this formula, so none was compared.", "Its gap is called direct or indirect in the zone of the magnetic cell, which is twice as large as the crystal's primitive cell and folds its bands.", "In our tests on ten oxides and oxychlorides of divalent Cu, the gap in r²SCAN with a U missed measured ones by 0.4 eV on average, and was from 1.0 too narrow to 0.4 too wide.", "r²SCAN+U can choose the wrong magnetic order, or give one to a crystal that really has none."], "caution": "Some of these results are doubtful; see the notes after them.", "structure": {"cell": {"a": 3.96, "c": 12.367}, "sites": [["La", "1a", 0, 0, 0], ["La", "1a", 0, 0, 0.3033], ["La", "1b", 0.5, 0.5, 0.5125], ["Y", "1b", 0.5, 0.5, 0.8046], ["Cu", "1a", 0, 0, 0.6673], ["Cu", "1b", 0.5, 0.5, 0.1518], ["O", "2c", 0.5, 0, 0.1514], ["O", "2c", 0.5, 0, 0.4077], ["O", "2c", 0.5, 0, 0.6648], ["O", "2c", 0.5, 0, 0.8952]], "relaxed_in": "r²SCAN+U (U = 3 eV on Cu)", "before_relaxation": {"source": "a guess, made by putting other elements into another crystal's structure, and relaxing or resizing it with learned potentials", "space_group": "P4mm", "cell": {"a": 3.941, "c": 12.381}, "sites": [["La", "1a", 0, 0, 0], ["La", "1a", 0, 0, 0.3015], ["La", "1b", 0.5, 0.5, 0.5112], ["Y", "1b", 0.5, 0.5, 0.8039], ["Cu", "1a", 0, 0, 0.6672], ["Cu", "1b", 0.5, 0.5, 0.1508], ["O", "2c", 0.5, 0, 0.1507], ["O", "2c", 0.5, 0, 0.4066], ["O", "2c", 0.5, 0, 0.6638], ["O", "2c", 0.5, 0, 0.8948]]}}, "values": {"formation_energy_eV_per_atom": -2.957, "energy_above_hull_meV_per_atom": 18, "band_gap_eV": 0.71, "gap_is_direct": false, "least_direct_gap_eV": 1.03, "density_g_per_cm3": 6.51, "volume_Å3_per_atom": 13.85, "magnetic_order": "antiferromagnetic", "kind_of_order_is_decided_in_this_method": true, "net_moment_μB_per_formula_unit": 0.0, "dimensions_of_bonding": 3, "is_polar": true, "nearest_neighbours_Å": {"Cu–O": 1.98, "Y–O": 2.27, "La–O": 2.36}, "neighbours": {"La1, La2 and La3": "8 O (4 at 2.36 to 2.37 and 4 at 2.73 Å) [LaO₈ cube]", "Y": "8 O (4 at 2.27 and 4 at 2.63 Å) [YO₈ cube]", "Cu1 and Cu2": "4 O at 1.98 Å [CuO₄ square]", "O1": "2 Cu at 1.98 Å (180° apart) and 4 La at 2.73 Å", "O2": "4 La (2 at 2.36 and 2 at 2.37 Å)", "O3": "2 Cu at 1.98 Å (178° apart), 2 Y at 2.63 Å and 2 La at 2.73 Å", "O4": "2 Y at 2.27 Å and 2 La at 2.37 Å"}, "shortest_distances_of_other_pairs_Å": {"Y–Cu": 3.28, "La–Cu": 3.37, "La–Y": 3.61, "La–La": 3.75, "Y–Y": 3.96, "Cu–Cu": 3.96}, "lowest_mixture_of_other_formulas": [{"formula": "La2CuO4", "space_group": "I4/mmm", "share_of_atoms": 0.75, "formation_energy_eV_per_atom": -2.946, "structure_is_from": "the Materials Project"}, {"formula": "Y2O3", "space_group": "Ia-3", "share_of_atoms": 0.179, "formation_energy_eV_per_atom": -3.96, "structure_is_from": "the Materials Project"}, {"formula": "CuO", "space_group": "C2/c", "share_of_atoms": 0.071, "formation_energy_eV_per_atom": -0.813, "structure_is_from": "the Materials Project"}], "energy_above_that_mixture_meV_per_atom": 18}, "notes_on_the_results": {"notes": ["The formation energy is relative to double hcp La, hcp Y (ferromagnetic in r²SCAN, unlike the real metal; the moments lower it by about 40 meV per atom), Cu's fitted energy and O₂'s fitted energy.", "The relaxed crystal is itself among the listed phases, one built by analogy with a form of La₃NdCu₂O₈.", "Occupations of the d shells' natural orbitals, out of 1 for each spin, with U = 3 eV on Cu: Cu1, majority 1.00 × 3, 0.98, 0.97 and minority 1.00 × 3, 0.97, 0.45; Cu2, majority 1.00 × 3, 0.98, 0.97 and minority 1.00 × 3, 0.97, 0.46.", "The electrons with a U may settle in several states, and this is the lowest that a search found in this cell."]}, "run_times": {"relaxation_and_ground_state": ["The learned potential PET-MAD, first guess at the structure, which DFT may not use (14 atoms): 10 s on 4 vCPUs (AMD EPYC).", "r²SCAN+U single point, 7 runs: from 17 s (14 atoms, 144 k-points, light settings) to 38 s (28 atoms, 16 k-points, spin-polarised, light settings) on 4 vCPUs (AMD EPYC), summing to 3.4 min.", "r²SCAN+U single point, 8 runs (spin-polarised): from 25 s (28 atoms, 72 k-points, light settings) to 80 s (56 atoms, 36 k-points, light settings) on 16 vCPUs, summing to 5.9 min.", "r²SCAN+U search for the lowest filling of the orbitals, 2 runs (spin-polarised, light settings): 22 s (28 atoms, 8 k-points) and 83 s (14 atoms, 16 k-points) on 4 vCPUs (AMD EPYC).", "r²SCAN+U relaxation, 2 runs (spin-polarised): 31 s (14 atoms, 196 k-points, 6 steps) and 45 s (28 atoms, 75 k-points, 5 steps) on 16 vCPUs (AMD EPYC).", "r²SCAN+U single point with band energies, 3 runs (28 atoms, 100 k-points, spin-polarised): from 55 s (bands at 20 k-points) to 2.4 min (bands at 96 k-points) on 16 vCPUs (AMD EPYC), summing to 4.3 min.", "Together these used 3.4 vCPU-hours."]}}